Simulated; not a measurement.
{"formula": "Mg3MnH7", "space_group": "P6_3/mmc", "property": "surface energy and band edges", "of": {"face": "(1 1 -2 0)", "termination": "half a plane of H, with Mg3MnH3 at 1.14 Å beneath it as cut"}, "method": {"name": "r²SCAN on a slab, with HSE06 for the band edges that are marked so", "program": "dft", "known_error": "In our tests on ten faces, ionisation energies were on average 0.4 eV off in HSE06 and 0.8 in r²SCAN, and up to 1.1 and 1.7 too low (MgO), and seven faces' affinities 0.3 and 0.4 eV off on average, and up to 0.9 and 1.2; the surface energy is untested."}, "notes": ["The band edges are the crystal's own, and leave out the face's states in the gap.", "The cut leaves half of one plane on each side, and a face that ends in a whole plane can have very different values.", "The cut breaks 9.8 Mg–H (2.12 Å) bonds per nm², besides 19.5 Mg–H (2.34 Å) contacts, for the two new faces together.", "The slab is bare and stoichiometric. A learned potential (PET-OMat) chose its cut and starting positions, from which r²SCAN relaxed it, with its middle held. A reconstruction may have been missed.", "The remaining notes are on the crystal's structure and ground state.", "The gap in r²SCAN is typically 20 to 30% too narrow, by our tests."], "structure": {"cell": {"a": 4.646, "c": 10.197}, "sites": [["Mg", "2b", 0, 0, 0.25], ["Mg", "4f", "1/3", "2/3", 0.0655], ["Mn", "2a", 0, 0, 0], ["H", "2c", "1/3", "2/3", 0.25], ["H", "12k", 0.1633, 0.3266, 0.5932]], "relaxed_in": "r²SCAN", "starting_structure": "a calculated one from the Materials Project", "slab": {"atoms": 176, "thickness_A": 18.6, "surface_cell": {"a": 8.05, "b": 10.2, "gamma": 90.0}}}, "values": {"surface_energy_J_per_m2": 0.7, "ionisation_energy_eV": 4.4, "electron_affinity_eV": 2.3, "ionisation_energy_hse06_eV": 5.2, "electron_affinity_hse06_eV": 1.74, "gap_at_face_eV": 1.7, "filled_surface_states_above_valence_top_eV": 0.4, "tensile_surface_stress_averaged_over_directions_N_per_m": 0.5, "outer_atoms_move_out_from_slab_middle_A": {"H": -0.02}}, "ground_state": {"method": "r²SCAN", "program": "dft", "energy_above_hull_meV_per_atom": 0, "magnetic_order": "none"}, "run_times": {"this_property": ["The learned potential PET-OMat, first guess at the structure, which DFT may not use (22 atoms): 8 s on 4 vCPUs (AMD EPYC).", "The learned potential PET-OMat, screening and relaxations of candidate slabs, 5 runs: from 13 s (at most 128 atoms) to 4.7 min (at most 128 atoms, 8 faces) on 16 vCPUs, summing to 15 min.", "r²SCAN relaxation in a fixed cell, 6 runs (cell with vacuum): from 23 s (66 atoms, 8 k-points, 5 steps) to 3.9 min (242 atoms, 4 k-points, 6 steps) on 16 vCPUs (Intel Xeon), summing to 8.2 min.", "r²SCAN single point, 8 runs (cell with vacuum): from 8 s (66 atoms, 10 k-points) to 91 s (242 atoms, 4 k-points) on 16 vCPUs, summing to 5.1 min.", "r²SCAN single point, 4 runs: from 17 s (22 atoms, 60 k-points) to 40 s (66 atoms, 6 k-points, cell with vacuum) on 4 vCPUs (Intel Xeon), summing to 97 s.", "r²SCAN single point with band energies, 3 runs (cell with vacuum): from 69 s (110 atoms, 10 k-points, bands at 18 k-points) to 8.5 min (242 atoms, 4 k-points, bands at 12 k-points) on 16 vCPUs (Intel Xeon), summing to 11 min.", "r²SCAN single point with band energies, 2 runs (22 atoms, bands at 1 k-point): 9 s (75 k-points) and 9 s (50 k-points) on 4 vCPUs (Intel Xeon).", "HSE06 single point with band energies (22 atoms, 75 k-points, bands at 2 k-points): 22 s on 16 vCPUs (Intel Xeon).", "HSE06 single point, 3 runs (cell with vacuum): from 62 s (66 atoms, 6 k-points) to 2.3 min (110 atoms, 4 k-points) on 16 vCPUs, summing to 5.5 min.", "Together these used 12 vCPU-hours.", "These runs were for 3 cuts of its faces together."]}}